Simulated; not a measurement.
{"formula": "NaLiUSe3", "space_group": "C2/m", "property": "band gap", "method": {"name": "HSE06, without phonons or spin–orbit coupling", "program": "dft", "known_error": "We have no test on such magnets, and in our tests on four magnetic dioxides of actinides HSE06 missed the measured gap by 0.3 eV on average."}, "notes": ["The least direct gap is taken within one spin.", "HSE06 with spin–orbit coupling isn't set up here for magnets.", "Spin–orbit coupling, which is left out, splits a partly filled f shell, and may change this gap markedly.", "Coordinates of k are in the reciprocal axes of the conventional cell.", "The remaining notes are on the crystal's structure and ground state.", "A partly filled 5f shell has several states in r²SCAN, and a calculation can end in one that is up to 0.1 eV per atom above the lowest, with another gap and another ranking of the magnetic orders.", "The ground state's moments on uranium are the spins alone, without the orbital moments that spin–orbit coupling brings. The real moments on uranium, and their order, may be quite different, or they may vanish.", "r²SCAN puts the filled 5f levels of uranium too high and the empty ones too low, which can close a gap, and then makes its magnetic order unreliable.", "r²SCAN can give a metal moments that are too large, or that the real one lacks, and can choose the wrong order."], "caution": "Some of these results are doubtful; see the notes after them.", "structure": {"cell": {"a": 7.198, "b": 12.298, "c": 7.112, "beta": 109.17}, "sites": [["Na", "4g", 0, 0.3368, 0], ["Li", "2a", 0, 0, 0], ["Li", "2d", 0, 0.5, 0.5], ["U", "4h", 0, 0.1683, 0.5], ["Se", "4i", 0.2219, 0, 0.7459], ["Se", "8j", 0.2481, 0.3328, 0.7317]], "relaxed_in": "r²SCAN", "starting_structure": "a calculated one, made by putting other elements into a structure from the Materials Project or the Crystallography Open Database and relaxing it with the learned potential PET-OMat"}, "values": {"band_gap_eV": 2.2, "gap_type": "indirect", "valence_top_at": "Γ", "conduction_bottom_at": "zone-boundary point k = (0, 1, 0)", "least_direct_gap_eV": 2.24, "least_direct_gap_at": "zone-boundary point k = (0, 1, 0)", "band_gap_with_spin_orbit_eV": null}, "ground_state": {"method": "r²SCAN", "program": "dft", "energy_above_hull_meV_per_atom": 6, "band_gap_eV": 0.0, "band_gap_with_spin_orbit_eV": 0.0, "magnetic_order": "ferromagnetic", "kind_of_order_is_decided_in_this_method": false}, "notes_on_the_results": {"notes": ["Both edges belong to the majority spin.", "HSE06's state is the lower of two that were found with the d or f orbitals filled differently, by 2 meV per atom.", "The structure was relaxed as a metal's, since r²SCAN leaves it no gap.", "The remaining notes are on the crystal's structure and ground state.", "The magnetic order is undecided, since the lowest states are too close to rank with confidence.", "The ground state's bands, in r²SCAN, touch or overlap only slightly, and that functional can close a real gap."]}, "run_times": {"this_property": ["HSE06 single point with band energies (12 atoms, 4×4×4 k-mesh, bands at 4 k-points, spin-polarised): 29 min on 16 vCPUs (Intel Xeon).", "HSE06 single point with band energies (12 atoms, 4×4×4 k-mesh, bands at 4 k-points, spin-polarised): 31 min on 32 vCPUs (Intel Xeon).", "PBEsol+U single point, 2 runs (12 atoms, 8 k-points, spin-polarised): 16 to 47 s each on 4 vCPUs (Intel Xeon).", "PBEsol+U search for the lowest filling of the orbitals (12 atoms, 8 k-points, spin-polarised, light settings): 3.4 min on 4 vCPUs (Intel Xeon).", "Together these used 25 vCPU-hours."]}}